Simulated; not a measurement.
{"film": "amorphous GeO₂", "guest": "Ti", "charge": "0", "method": "Plane-wave PAW DFT in our DFT code, at Γ, in fixed periodic cells with one added atom of the guest. Many starts were proposed by a learned potential, and r²SCAN found every structure here, with a cutoff of 330 eV, coarse grids and a held total spin. Energies are single points at those structures, with a free spin and the program's search for lower electronic states, in r²SCAN, r²SCAN+rVV10 and PBEsol at 570 eV, and in HSE06 and DD-PBE0 at 510 eV. (The cutoffs are smooth, and the program's warnings quote their upper ends, 10% higher.) Another method may prefer another site, spin or path than r²SCAN's. DD-PBE0 is PBE0 with 1/ε∞ of exact exchange, here 0.4. A full shell with a wide gap was tested for a magnetic state only in r²SCAN. There is no spin–orbit coupling, and no thermal or zero-point term. A cell's highest filled and lowest empty Kohn–Sham levels are given where they lie at the guest, shifted for its images, which can put them outside the gap.", "cells": "The film is modelled by 6 periodic cells, with no surface, which were chosen from 11 for a low energy and a wide gap. First the learned potential PET-MAD-S 1.6 quenched them from the melt at a median rate of about 60 K/ps, with springs to keep hot anions from pairing. r²SCAN, in an earlier build of our DFT code, then aged each by keeping whichever of over 100 local disturbances lowered it, and r²SCAN+rVV10 relaxed it to zero stress. This record uses 2 of them.", "check_against_measurements": "This film and charge haven't been checked. In the method's main check, which it missed, singly charged ions' barriers in SiO₂ and As₂Se₃ were about a quarter too low. Six looser comparisons were from 56% too low to 31% too high, and four disputed or doubtful measurements were missed by factors of 2 to 9.", "known_errors": "Cells' barriers scatter by a median 21% of their mean. A missed chain leaves a barrier too high, and a missed site too low. Searched twice as hard from another seed, 11 barriers under 2.8 eV moved by a mean of 7% (37% at worst). Higher ones are usually too high: 11 moved by a mean of 12% (39% at worst), mostly downwards. The RPA, at r²SCAN's structures, differed from 113 full shells' barriers by a mean of 4%, and VASP's r²SCAN from 14 barriers by 1%. In cells four times as large, 9 barriers at charge +1 moved by a mean of 1.4%, and 3 other saddles weren't found again. Real films have rarer and deeper traps, and other defects, than a few small cells do.", "film_alone": {"atoms_in_a_cell": {"Ge": 36, "O": 72}, "density_g_per_cm3": 3.45, "r²SCAN_permittivity_at_Γ_as_a_median_of_three_cells": {"static": 5.12, "optical": 2.5}, "gap_at_Γ_eV": {"r²SCAN": 4.08, "r²SCAN+rVV10": 4.04, "PBEsol": 3.39, "HSE06": 5.33, "DD-PBE0": 7.73}}, "definitions": "A cell's barrier is the highest top on the lowest chain of hops found that takes the guest from its lowest site to a site at least 10 Å away, and counts from the lowest site. The search, in r²SCAN, pulled the guest from the low sites in many directions, ran elastic bands between some of them, converged the saddles that mattered, and relaxed to both sides of each. The other methods were run only at the first site and r²SCAN's one or two highest tops, so they can miss their own highest. It's that atom's own barrier, with no field and no other defect. The charge is the whole cell's, and the barrier has no correction for its images. The film's strain energy is that of its atoms as they stand, with the guest taken away, over the untouched film. Its lasting change compares the last site with the first, each emptied and relaxed. Two of the film's atoms count as bonded up to 0.33 Å over their covalent radii's sum, unless both are Si, Ge, B or P and they share two or more N, O or C neighbours. A bond is listed as broken or made only if their distance also changes by over 0.5 Å, and a metal's contacts with metals, Si or Ge aren't listed.", "this_charge's_mean_energy_over_the_stablest_at_mid-gap_eV": {"r²SCAN": 0.22, "HSE06": 0.77}, "mean_barrier_eV": {"r²SCAN": 5.08, "r²SCAN+rVV10": 5.06, "PBEsol": 4.59, "HSE06": 5.29, "DD-PBE0": 5.85}, "methods_spread_percent_of_r²SCAN's": 25, "methods_agree_on_the_cells'_order": true, "rates": {"about": "log₁₀ of the rate a second of such a move, from each method's mean barrier, with an assumed prefactor of 10¹³ a second, no field, and the film and the charge unchanged. An error of 0.2 eV is 1.5 powers of ten at 400 °C.", "100 °C": {"r²SCAN": -55.6, "r²SCAN+rVV10": -55.3, "PBEsol": -49.0, "HSE06": -58.4, "DD-PBE0": -66.0, "r²SCAN's_slowest_and_fastest_cells": [-66.4, -44.8]}, "400 °C": {"r²SCAN": -25.0, "r²SCAN+rVV10": -24.9, "PBEsol": -21.4, "HSE06": -26.6, "DD-PBE0": -30.8, "r²SCAN's_slowest_and_fastest_cells": [-31.0, -19.1]}}, "by_cell": {"cell 1": {"search": "179 pulls (53 of them drawing together atoms of the film that had lost a bond) and 4 bands met 141 sites and 9 converged saddles, in 10,988 force calls, of which the last 8,092 gained little or nothing.", "barrier_eV": {"r²SCAN": 5.88, "r²SCAN+rVV10": 5.86, "PBEsol": 5.36, "HSE06": 6.11, "DD-PBE0": 6.74}, "r²SCAN": {"lowest_site": {"film's_bonds_changed": {"broken": {"Ge–O": 5}, "made": {"Ge–O": 2}}, "neighbours_Å": "O 1.81, O 1.82, O 1.83, O 1.97, O 2.10", "guest's_Bader_charge_e": 2.33, "cell's_moment_μB": 0, "highest_filled_level": {"over_the_film's_valence_edge_eV": 1.01, "share_on_the_guest": 0.01}, "film's_strain_energy_eV": 11.51, "atoms_within_3.6_Å_of_the_guest_xyz": "O 0.56 -0.76 1.55; O -1.79 0.24 -0.25; O 0.29 1.73 0.52; O 1.46 0.19 -1.30; O -0.02 -1.73 -1.19; Ge 0.67 2.18 2.15; Ge 2.09 -0.43 2.35; Ge 1.55 -1.45 -2.46; Ge -1.58 -2.43 -1.52; Ge 2.47 1.60 -1.53; Ge -3.32 0.60 0.52; O -2.43 -2.58 -0.01"}, "highest_top": {"distance_from_the_lowest_site_Å": 5.3, "film's_bonds_changed_since_then": {"broken": {"Ge–O": 3}, "made": {"Ge–O": 3}}, "neighbours_Å": "O 1.66, O 1.81, O 2.06, O 2.25, O 2.34", "guest's_Bader_charge_e": 2.26, "cell's_moment_μB": 0, "lowest_empty_level": {"over_the_film's_valence_edge_eV": 3.74, "share_on_the_guest": 0.78}, "film's_strain_energy_eV": 14.93, "atoms_within_3.6_Å_of_the_guest_xyz": "O -0.90 -1.39 -0.12; O 0.92 -0.16 1.55; O 0.05 0.33 -2.04; O -1.66 1.52 -0.05; O 1.50 1.74 -0.44; Ge 1.02 1.86 -2.14; O 2.61 -0.58 -1.75; Ge -1.21 -0.29 -3.14; Ge 2.12 0.41 2.67; O 0.00 3.02 1.73; Ge -1.45 3.15 0.78"}, "hops": [{"top_eV": 3.06, "neighbours_at_the_top_Å": "O 1.71, O 1.81, O 1.97, O 2.07, O 2.43", "next_site_eV": 1.93, "neighbours_there_Å": "O 1.71, O 1.81, O 1.83, O 1.95", "guest_moves_Å": 2.0, "film's_largest_move_Å": 1.4, "lesser_sites_passed": 7}, {"top_eV": 2.86, "neighbours_at_the_top_Å": "O 1.80, O 1.81, O 1.82, O 1.85", "next_site_eV": 1.9, "neighbours_there_Å": "O 1.75, O 1.82, O 1.83, O 1.87", "guest_moves_Å": 0.3, "film's_largest_move_Å": 1.7}, {"top_eV": 5.8, "top_is": "the highest point of a pull or a band, as no saddle converged", "neighbours_at_the_top_Å": "O 1.82, O 1.86, O 1.90, O 2.16, O 2.37", "next_site_eV": 2.09, "neighbours_there_Å": "O 1.79, O 1.82, O 1.84, O 1.84, O 2.82", "guest_moves_Å": 2.2, "film's_largest_move_Å": 2.0, "lesser_sites_passed": 1}, {"top_eV": 5.88, "top_is": "the highest point of a pull or a band, as no saddle converged", "neighbours_at_the_top_Å": "O 1.66, O 1.81, O 2.06, O 2.25, O 2.34", "next_site_eV": 3.09, "neighbours_there_Å": "O 1.73, O 1.88, O 1.91, O 2.14, O 2.19, O 2.31", "guest_moves_Å": 3.3, "film's_largest_move_Å": 3.0, "lesser_sites_passed": 2}, {"top_eV": 5.66, "top_is": "the highest point of a pull or a band, as no saddle converged", "neighbours_at_the_top_Å": "O 1.77, O 1.89, O 1.93, O 2.02, O 2.14, O 2.41", "next_site_eV": 2.96, "neighbours_there_Å": "O 1.80, O 1.84, O 1.85, O 1.95, O 1.96", "guest_moves_Å": 2.9, "film's_largest_move_Å": 2.9, "lesser_sites_passed": 4}, {"top_eV": 5.26, "neighbours_at_the_top_Å": "O 1.66, O 1.78, O 1.99, O 2.21, O 2.62", "next_site_eV": 5.19, "neighbours_there_Å": "O 1.66, O 1.78, O 1.97, O 2.08", "guest_moves_Å": 2.9, "film's_largest_move_Å": 2.7, "lesser_sites_passed": 2}], "film's_bonds_changed_at_the_end": {"broken": {"Ge–O": 7}, "made": {"Ge–O": 10}}, "lasting_change_in_the_film_eV": 2.73}}, "cell 2": {"search": "471 pulls (199 of them drawing together atoms of the film that had lost a bond) and 15 bands met 317 sites and 28 converged saddles, in 27,989 force calls, of which the last 8,318 gained little or nothing.", "barrier_eV": {"r²SCAN": 4.28, "r²SCAN+rVV10": 4.27, "PBEsol": 3.82, "HSE06": 4.46, "DD-PBE0": 4.96}, "r²SCAN": {"lowest_site": {"film's_bonds_changed": {"broken": {"Ge–O": 3}}, "neighbours_Å": "O 1.80, O 1.85, O 1.86, O 1.95, O 2.02", "guest's_Bader_charge_e": 2.35, "cell's_moment_μB": 0, "highest_filled_level": {"over_the_film's_valence_edge_eV": 1.32, "share_on_the_guest": 0.01}, "film's_strain_energy_eV": 11.63, "atoms_within_3.6_Å_of_the_guest_xyz": "O -0.65 1.56 0.64; O 1.83 -0.31 0.09; O 0.07 0.43 -1.81; O -1.52 -1.17 -0.36; O -0.19 -1.06 1.71; Ge 0.98 -0.60 -2.88; Ge -1.40 -2.57 1.18; O 1.00 -2.19 -2.17; Ge -1.68 2.04 1.96; Ge 3.05 -0.81 1.21; O -0.15 -3.45 0.17; Ge -2.43 -1.72 -1.78; O 1.75 1.88 2.41; Ge 0.82 -1.62 3.03"}, "highest_top": {"distance_from_the_lowest_site_Å": 3.7, "film's_bonds_changed_since_then": {"broken": {"Ge–O": 2}, "made": {"Ge–O": 4}}, "neighbours_Å": "O 1.63, O 1.84, O 2.13, O 2.18, O 2.62, O 2.77", "guest's_Bader_charge_e": 2.19, "cell's_moment_μB": 0, "film's_strain_energy_eV": 12.39, "atoms_within_3.6_Å_of_the_guest_xyz": "O 1.13 -0.34 -1.12; O 0.31 1.69 0.64; O -1.74 -0.91 -0.83; O 1.54 -0.27 1.52; O -0.93 -2.07 1.31; O -0.76 1.79 -1.97; Ge 1.75 1.54 1.62; Ge -1.97 -2.56 -0.06; O 2.71 1.73 -1.52"}, "hops": [{"top_eV": 1.21, "neighbours_at_the_top_Å": "O 1.80, O 1.83, O 1.90, O 1.92, O 2.07, O 2.76", "next_site_eV": 0.43, "neighbours_there_Å": "O 1.81, O 1.84, O 1.87, O 1.98, O 2.19, O 2.27", "guest_moves_Å": 0.6, "film's_largest_move_Å": 4.0, "lesser_sites_passed": 4}, {"top_eV": 4.12, "neighbours_at_the_top_Å": "O 1.69, O 1.80, O 1.86, O 2.37, O 2.67", "next_site_eV": 3.36, "neighbours_there_Å": "O 1.69, O 1.79, O 1.86, O 2.12", "guest_moves_Å": 2.7, "film's_largest_move_Å": 1.2}, {"top_eV": 4.28, "neighbours_at_the_top_Å": "O 1.63, O 1.84, O 2.13, O 2.18, O 2.62, O 2.77", "next_site_eV": 2.62, "neighbours_there_Å": "O 1.70, O 1.81, O 2.01, O 2.05, O 2.31", "guest_moves_Å": 0.3, "film's_largest_move_Å": 1.7, "lesser_sites_passed": 4}, {"top_eV": 3.12, "neighbours_at_the_top_Å": "O 1.76, O 1.85, O 2.00, O 2.00, O 2.02", "next_site_eV": 0.53, "neighbours_there_Å": "O 1.78, O 1.80, O 1.81, O 1.83", "guest_moves_Å": 0.4, "film's_largest_move_Å": 2.7}, {"top_eV": 3.28, "top_is": "the highest point of a pull or a band, as no saddle converged", "neighbours_at_the_top_Å": "O 1.76, O 1.77, O 1.84, O 2.09, O 2.33", "next_site_eV": 2.31, "neighbours_there_Å": "O 1.69, O 1.83, O 1.84, O 2.16, O 2.54", "guest_moves_Å": 1.9, "film's_largest_move_Å": 1.3}, {"top_eV": 3.65, "neighbours_at_the_top_Å": "O 1.61, O 1.87, O 2.07, O 2.14, O 2.39", "next_site_eV": 2.12, "neighbours_there_Å": "O 1.80, O 1.80, O 1.82, O 2.07, O 2.11", "guest_moves_Å": 5.7, "film's_largest_move_Å": 6.9, "lesser_sites_passed": 13}], "film's_bonds_changed_at_the_end": {"broken": {"Ge–O": 8}, "made": {"Ge–O": 8}}, "lasting_change_in_the_film_eV": 3.46}}}, "doubts": ["Some of these results are doubtful; see the notes after them."], "notes_on_the_results": {"doubts": ["The highest top in cell 1 is the highest point of a pull or a band, as no saddle converged, so it's rough.", "In cell 1 the guest leaves the film damaged, so a lower way probably exists, which may be a collective one.", "At the highest top in cell 2, in r²SCAN, r²SCAN+rVV10, PBEsol and HSE06, an electron lies in the film, away from the guest.", "In cell 2 the guest leaves the film damaged, so a lower way probably exists, which may be a collective one."]}, "run_times": ["further relaxations at one charge, in r²SCAN at the searches' cutoff, in our DFT code, 2 runs (109 atoms): 123 to 132 s each on one H100.", "a stretch of the search for hops, in r²SCAN at the searches' cutoff, in our DFT code, 4 runs (109 atoms): 342 to 2,824 s each on one H100.", "searches for saddles and their ends with a learned potential, and not DFT, 4 runs (109 atoms): 375 to 809 s each on one shared H100.", "single points in r²SCAN, with the search for lower states, in our DFT code, 8 runs (108 to 109 atoms): 125 to 1,891 s each on 8 vCPUs (AMD EPYC 9755).", "single points in r²SCAN, then r²SCAN+rVV10, then PBEsol, with the search for lower states, in our DFT code, 6 runs (109 atoms): 235 to 348 s each on 8 vCPUs (AMD EPYC 9755).", "single points in HSE06, then DD-PBE0, with the search for lower states, in our DFT code, 6 runs (109 atoms): 31 to 39 s each on one H100.", "relaxations of the film with the guest taken out, in r²SCAN at the searches' cutoff, in our DFT code, 2 runs (108 atoms): 601 to 969 s each on 4 vCPUs (AMD EPYC 9755)."]}